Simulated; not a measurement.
{"series": "A free film of a compound in the phase cubic (Fm-3m) with (110) faces, 7 layers of cations thick, at its crystal's own lattice, bare", "what_changes": "the compound", "about": "These values are gathered from the members' own records, and the series may have further members that aren't given here. A pair of members is compared in the methods that have both. The methods disagree on it if two put it in opposite orders, each by more than any stated margin, and it's otherwise too close to tell if one is within that margin. Signs are counted likewise. A percentage is null where the mean size is within the margin. Agreement between methods doesn't show that they're right.", "quantities": [{"quantity": "the mean surface energy of its two faces, in J/m²", "methods_and_checks": ["Single points, in VASP unless another code is named, on r²SCAN+rVV10 structures that the learned potential PET-MAD searched, at 0 K with static nuclei. One-shot HSE06 is HSE06's energy and levels on r²SCAN+rVV10's orbitals, without self-consistency. r²SCAN+rVV10's bare surface energies, as means over Wulff shapes, against 17 measured on oxides, nearly all by calorimetry on powders: 28% off on average (our mark is 25%), and 7 are too large in size; the changes between them are 79% off (mark 50%), and 37 of 49 go the right way. This missed our marks. The measurements disagree too: monoclinic ZrO2 has 3.45 J/m² by its heat of solution (Radha et al., 2009), and 1.93 by that of adsorbing water (Drazin and Castro, 2015). r²SCAN+rVV10's shifts of the outer atoms, against 18 from diffraction on TiO2, Al2O3, MgO and ZnO: 64% off on average (our mark is 40%), and 12 are too large in size; 16 of 18 have the right sign. This missed our marks. A search with twice the effort, from another seed, found a lower form, by over 0.02 J/m², in 0 of 40 bare films that keep their phase. The largest gain was 0.00 J/m², or 0% of their mean surface energy. The records give the forms so found, but a film with no such start may have missed as much."], "members": [{"member": "HfO2", "note": "It keeps its phase only while its symmetry is held.", "r²SCAN+rVV10": 1.93, "r²SCAN": 1.667, "PBEsol": 1.553, "LDA": 1.782, "one-shot HSE06": 1.541, "HSE06": 1.535}, {"member": "ZrO2", "note": "It keeps its phase only while its symmetry is held.", "r²SCAN+rVV10": 1.785, "r²SCAN": 1.541, "PBEsol": 1.45, "LDA": 1.685, "one-shot HSE06": 1.455, "HSE06": 1.456}], "agreement": {"margin": 0.02, "all methods": {"on_each_member's_sign": {"agree": 2, "disagree": 0}, "on_each_pair's_order": {"agree": 1, "disagree": 0}}, "r²SCAN against r²SCAN+rVV10": {"on_each_member's_sign": {"agree": 2, "disagree": 0}, "on_each_pair's_order": {"agree": 1, "disagree": 0}, "mean_difference": -0.253, "mean_absolute_difference_as_percent_of_the_mean_size": 13.6, "mean_absolute_difference_in_changes_between_members_as_percent_of_their_mean_size": 13.1}, "PBEsol against r²SCAN+rVV10": {"on_each_member's_sign": {"agree": 2, "disagree": 0}, "on_each_pair's_order": {"agree": 1, "disagree": 0}, "mean_difference": -0.356, "mean_absolute_difference_as_percent_of_the_mean_size": 19.2, "mean_absolute_difference_in_changes_between_members_as_percent_of_their_mean_size": 29.0}, "LDA against r²SCAN+rVV10": {"on_each_member's_sign": {"agree": 2, "disagree": 0}, "on_each_pair's_order": {"agree": 1, "disagree": 0}, "mean_difference": -0.124, "mean_absolute_difference_as_percent_of_the_mean_size": 6.7, "mean_absolute_difference_in_changes_between_members_as_percent_of_their_mean_size": 33.1}, "one-shot HSE06 against r²SCAN+rVV10": {"on_each_member's_sign": {"agree": 2, "disagree": 0}, "on_each_pair's_order": {"agree": 1, "disagree": 0}, "mean_difference": -0.359, "mean_absolute_difference_as_percent_of_the_mean_size": 19.4, "mean_absolute_difference_in_changes_between_members_as_percent_of_their_mean_size": 40.7}, "HSE06 against r²SCAN+rVV10": {"on_each_member's_sign": {"agree": 2, "disagree": 0}, "on_each_pair's_order": {"agree": 1, "disagree": 0}, "mean_difference": -0.362, "mean_absolute_difference_as_percent_of_the_mean_size": 19.5, "mean_absolute_difference_in_changes_between_members_as_percent_of_their_mean_size": 45.5}}}, {"quantity": "the film's energy over the compound's usual crystal, in meV per cation", "methods_and_checks": ["Single points, in VASP unless another code is named, on r²SCAN+rVV10 structures that the learned potential PET-MAD searched, at 0 K with static nuclei. One-shot HSE06 is HSE06's energy and levels on r²SCAN+rVV10's orbitals, without self-consistency. r²SCAN+rVV10's bare surface energies, as means over Wulff shapes, against 17 measured on oxides, nearly all by calorimetry on powders: 28% off on average (our mark is 25%), and 7 are too large in size; the changes between them are 79% off (mark 50%), and 37 of 49 go the right way. This missed our marks. The measurements disagree too: monoclinic ZrO2 has 3.45 J/m² by its heat of solution (Radha et al., 2009), and 1.93 by that of adsorbing water (Drazin and Castro, 2015). r²SCAN+rVV10's shifts of the outer atoms, against 18 from diffraction on TiO2, Al2O3, MgO and ZnO: 64% off on average (our mark is 40%), and 12 are too large in size; 16 of 18 have the right sign. This missed our marks. A search with twice the effort, from another seed, found a lower form, by over 0.02 J/m², in 0 of 40 bare films that keep their phase. The largest gain was 0.00 J/m², or 0% of their mean surface energy. The records give the forms so found, but a film with no such start may have missed as much."], "members": [{"member": "HfO2", "note": "It keeps its phase only while its symmetry is held.", "r²SCAN+rVV10": 821.4, "r²SCAN": 767.2, "PBEsol": 700.7, "LDA": 736.6, "one-shot HSE06": 731.8, "HSE06": 728.9}, {"member": "ZrO2", "note": "It keeps its phase only while its symmetry is held.", "r²SCAN+rVV10": 718.9, "r²SCAN": 669.0, "PBEsol": 615.0, "LDA": 643.0, "one-shot HSE06": 647.9, "HSE06": 643.7}], "agreement": {"margin": 3.0, "all methods": {"on_each_member's_sign": {"agree": 2, "disagree": 0}, "on_each_pair's_order": {"agree": 1, "disagree": 0}}, "r²SCAN against r²SCAN+rVV10": {"on_each_member's_sign": {"agree": 2, "disagree": 0}, "on_each_pair's_order": {"agree": 1, "disagree": 0}, "mean_difference": -52.0, "mean_absolute_difference_as_percent_of_the_mean_size": 6.8, "mean_absolute_difference_in_changes_between_members_as_percent_of_their_mean_size": 4.2}, "PBEsol against r²SCAN+rVV10": {"on_each_member's_sign": {"agree": 2, "disagree": 0}, "on_each_pair's_order": {"agree": 1, "disagree": 0}, "mean_difference": -112.0, "mean_absolute_difference_as_percent_of_the_mean_size": 14.6, "mean_absolute_difference_in_changes_between_members_as_percent_of_their_mean_size": 16.4}, "LDA against r²SCAN+rVV10": {"on_each_member's_sign": {"agree": 2, "disagree": 0}, "on_each_pair's_order": {"agree": 1, "disagree": 0}, "mean_difference": -80.3, "mean_absolute_difference_as_percent_of_the_mean_size": 10.4, "mean_absolute_difference_in_changes_between_members_as_percent_of_their_mean_size": 8.7}, "one-shot HSE06 against r²SCAN+rVV10": {"on_each_member's_sign": {"agree": 2, "disagree": 0}, "on_each_pair's_order": {"agree": 1, "disagree": 0}, "mean_difference": -80.3, "mean_absolute_difference_as_percent_of_the_mean_size": 10.4, "mean_absolute_difference_in_changes_between_members_as_percent_of_their_mean_size": 18.1}, "HSE06 against r²SCAN+rVV10": {"on_each_member's_sign": {"agree": 2, "disagree": 0}, "on_each_pair's_order": {"agree": 1, "disagree": 0}, "mean_difference": -83.8, "mean_absolute_difference_as_percent_of_the_mean_size": 10.9, "mean_absolute_difference_in_changes_between_members_as_percent_of_their_mean_size": 16.9}}}, {"quantity": "the film's gap, in eV", "methods_and_checks": ["Single points, in VASP unless another code is named, on r²SCAN+rVV10 structures that the learned potential PET-MAD searched, at 0 K with static nuclei. One-shot HSE06 is HSE06's energy and levels on r²SCAN+rVV10's orbitals, without self-consistency. The crystals' ionisation energies in HSE06, one-shot or self-consistent, against 9 from photoemission on oxides and GaN: 7% off on average (our mark is 10%), and 3 are too large in size; the changes between them are 71% off (mark 50%), and 24 of 27 go the right way. This missed our marks. A search with twice the effort, from another seed, found a lower form, by over 0.02 J/m², in 0 of 40 bare films that keep their phase. The largest gain was 0.00 J/m², or 0% of their mean surface energy. The records give the forms so found, but a film with no such start may have missed as much. One-shot gaps are wider than self-consistent ones by 10% in TiO2, 32% in CeO2, and within 5% of them in our other compounds that had both."], "members": [{"member": "HfO2", "note": "It keeps its phase only while its symmetry is held.", "r²SCAN+rVV10": 3.53, "one-shot HSE06": 4.58, "HSE06": 4.42}, {"member": "ZrO2", "note": "It keeps its phase only while its symmetry is held.", "r²SCAN+rVV10": 3.37, "one-shot HSE06": 4.57, "HSE06": 4.44}], "agreement": {"margin": 0.05, "all methods": {"on_each_member's_sign": {"agree": 2, "disagree": 0}, "on_each_pair's_order": {"agree": 0, "disagree": 0, "too_close_to_tell": 1}}, "one-shot HSE06 against r²SCAN+rVV10": {"on_each_member's_sign": {"agree": 2, "disagree": 0}, "on_each_pair's_order": {"agree": 0, "disagree": 0, "too_close_to_tell": 1}, "mean_difference": 1.13, "mean_absolute_difference_as_percent_of_the_mean_size": 32.6, "mean_absolute_difference_in_changes_between_members_as_percent_of_their_mean_size": 93.8}, "HSE06 against r²SCAN+rVV10": {"on_each_member's_sign": {"agree": 2, "disagree": 0}, "on_each_pair's_order": {"agree": 0, "disagree": 0, "too_close_to_tell": 1}, "mean_difference": 0.98, "mean_absolute_difference_as_percent_of_the_mean_size": 28.4, "mean_absolute_difference_in_changes_between_members_as_percent_of_their_mean_size": 112.5}}}, {"quantity": "the crystal's ionisation energy through the film's faces, as their mean, in eV", "methods_and_checks": ["Single points, in VASP unless another code is named, on r²SCAN+rVV10 structures that the learned potential PET-MAD searched, at 0 K with static nuclei. One-shot HSE06 is HSE06's energy and levels on r²SCAN+rVV10's orbitals, without self-consistency. The crystals' ionisation energies in HSE06, one-shot or self-consistent, against 9 from photoemission on oxides and GaN: 7% off on average (our mark is 10%), and 3 are too large in size; the changes between them are 71% off (mark 50%), and 24 of 27 go the right way. This missed our marks. A search with twice the effort, from another seed, found a lower form, by over 0.02 J/m², in 0 of 40 bare films that keep their phase. The largest gain was 0.00 J/m², or 0% of their mean surface energy. The records give the forms so found, but a film with no such start may have missed as much. One-shot gaps are wider than self-consistent ones by 10% in TiO2, 32% in CeO2, and within 5% of them in our other compounds that had both."], "members": [{"member": "HfO2", "note": "It keeps its phase only while its symmetry is held.", "r²SCAN+rVV10": 5.59, "one-shot HSE06": 6.29, "HSE06": 6.22}, {"member": "ZrO2", "note": "It keeps its phase only while its symmetry is held.", "r²SCAN+rVV10": 5.61, "one-shot HSE06": 6.31, "HSE06": 6.24}], "agreement": {"margin": 0.05, "all methods": {"on_each_member's_sign": {"agree": 2, "disagree": 0}, "on_each_pair's_order": {"agree": 0, "disagree": 0, "too_close_to_tell": 1}}, "one-shot HSE06 against r²SCAN+rVV10": {"on_each_member's_sign": {"agree": 2, "disagree": 0}, "on_each_pair's_order": {"agree": 0, "disagree": 0, "too_close_to_tell": 1}, "mean_difference": 0.7, "mean_absolute_difference_as_percent_of_the_mean_size": 12.5, "mean_absolute_difference_in_changes_between_members_as_percent_of_their_mean_size": null}, "HSE06 against r²SCAN+rVV10": {"on_each_member's_sign": {"agree": 2, "disagree": 0}, "on_each_pair's_order": {"agree": 0, "disagree": 0, "too_close_to_tell": 1}, "mean_difference": 0.63, "mean_absolute_difference_as_percent_of_the_mean_size": 11.2, "mean_absolute_difference_in_changes_between_members_as_percent_of_their_mean_size": null}}}, {"quantity": "the mean surface stress, in N/m", "methods_and_checks": ["Single points, in VASP unless another code is named, on r²SCAN+rVV10 structures that the learned potential PET-MAD searched, at 0 K with static nuclei. One-shot HSE06 is HSE06's energy and levels on r²SCAN+rVV10's orbitals, without self-consistency. It hasn't been checked against measurements. A search with twice the effort, from another seed, found a lower form, by over 0.02 J/m², in 0 of 40 bare films that keep their phase. The largest gain was 0.00 J/m², or 0% of their mean surface energy. The records give the forms so found, but a film with no such start may have missed as much."], "members": [{"member": "HfO2", "note": "It keeps its phase only while its symmetry is held.", "r²SCAN+rVV10": 2.19}, {"member": "ZrO2", "note": "It keeps its phase only while its symmetry is held.", "r²SCAN+rVV10": 1.85}]}]}